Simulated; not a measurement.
{"series": "Monolayers with Pd as an interstitial", "what_changes": "the host", "about": "These values are gathered from the members' own records, and the series may have further members that aren't given here. A pair of members is compared in the methods that have both. The methods disagree on it if two put it in opposite orders, each by more than any stated margin, and it's otherwise too close to tell if one is within that margin. Signs are counted likewise. A percentage is null where the mean size is within the margin. Agreement between methods doesn't show that they're right.", "quantities": [{"quantity": "the neutral defect's formation energy, with every element from its own phase, in eV", "methods_and_checks": ["Plane-wave DFT, of single defects or pairs in free-standing monolayers, in cells of 72 to 252 sites at Γ, with no spin–orbit coupling. Each charge's lowest shape and spin was searched for, and charged cells are corrected to a lone defect. HSE06, r²SCAN+rVV10 and rev-vdW-DF2 are relaxed on their own lattices. The screened hybrid, whose exact exchange follows the sheet's screening, is a single point on HSE06's structure. X_Y is X on a site of Y, v a vacancy, ad an adatom and i an interstitial. The levels missed their lab check, by about 15% of the gap against 12 that were measured on substrates, and ordered those no better than chance. HSE06's type of doping was right in 24 of 26 cases. No formation energy was checked against a measurement."], "members": [{"member": "Pd_i in MoS₂", "note": "Its reservoir is a metal that HSE06 suits poorly. At the charge 0 the same atoms were 5.5 eV lower as another defect, in HSE06, which isn't counted.", "HSE06": 6.82, "r²SCAN+rVV10": 6.86, "rev-vdW-DF2": 6.83}, {"member": "Pd_i in WSe₂", "note": "Its reservoir is a metal that HSE06 suits poorly. At the charge 0 the same atoms were 3.7 eV lower as another defect, in HSE06, which isn't counted.", "HSE06": 5.33, "r²SCAN+rVV10": 5.42, "rev-vdW-DF2": 5.1}, {"member": "Pd_i in MoSe₂", "note": "Its reservoir is a metal that HSE06 suits poorly. At the charge 0, r²SCAN+rVV10 has another shape or spin than HSE06, and rev-vdW-DF2 starts from that. At the charge 0 the same atoms were 3.4 eV lower as another defect, in HSE06, which isn't counted.", "HSE06": 4.82, "r²SCAN+rVV10": 4.93, "rev-vdW-DF2": 4.69}, {"member": "Pd_i in MoTe₂", "note": "Its reservoir is a metal that HSE06 suits poorly. At the charge 0, r²SCAN+rVV10 has another shape or spin than HSE06, and rev-vdW-DF2 starts from that. At the charge 0 the same atoms were 0.8 eV lower as another defect, in HSE06, which isn't counted.", "HSE06": 1.85, "r²SCAN+rVV10": 2.0, "rev-vdW-DF2": 1.93}, {"member": "Pd_i in InSe", "note": "Its reservoir is a metal that HSE06 suits poorly.", "HSE06": -0.16, "r²SCAN+rVV10": 0.24, "rev-vdW-DF2": 0.24}, {"member": "Pd_i in PtSe₂", "note": "Its reservoir is a metal that HSE06 suits poorly. The defect overlaps its images, so this value depends on the cell's size. In r²SCAN+rVV10 it moves by +0.12 eV from Γ to the zone's boundary. At the charge 0 the same atoms were 1.4 eV lower as another defect, in HSE06, which isn't counted.", "HSE06": 2.6, "r²SCAN+rVV10": 2.73, "rev-vdW-DF2": 2.5}, {"member": "Pd_i in SnS₂", "note": "Its reservoir is a metal that HSE06 suits poorly. At the charge 0 the same atoms were 1.0 eV lower as another defect, in HSE06, which isn't counted.", "HSE06": 1.35, "r²SCAN+rVV10": 1.8, "rev-vdW-DF2": 1.48}], "agreement": {"margin": 0.1, "all methods": {"on_each_member's_sign": {"agree": 6, "disagree": 1}, "on_each_pair's_order": {"agree": 21, "disagree": 0}}, "r²SCAN+rVV10 against HSE06": {"on_each_member's_sign": {"agree": 6, "disagree": 1}, "on_each_pair's_order": {"agree": 21, "disagree": 0}, "mean_difference": 0.196, "mean_absolute_difference_as_percent_of_the_mean_size": 6.0, "mean_absolute_difference_in_changes_between_members_as_percent_of_their_mean_size": 5.9}, "rev-vdW-DF2 against HSE06": {"on_each_member's_sign": {"agree": 6, "disagree": 1}, "on_each_pair's_order": {"agree": 21, "disagree": 0}, "mean_difference": 0.0229, "mean_absolute_difference_as_percent_of_the_mean_size": 4.7, "mean_absolute_difference_in_changes_between_members_as_percent_of_their_mean_size": 8.1}}}, {"quantity": "the (+1/0) level, in eV above the middle of each method's own gap", "methods_and_checks": ["Plane-wave DFT, of single defects or pairs in free-standing monolayers, in cells of 72 to 252 sites at Γ, with no spin–orbit coupling. Each charge's lowest shape and spin was searched for, and charged cells are corrected to a lone defect. HSE06, r²SCAN+rVV10 and rev-vdW-DF2 are relaxed on their own lattices. The screened hybrid, whose exact exchange follows the sheet's screening, is a single point on HSE06's structure. X_Y is X on a site of Y, v a vacancy, ad an adatom and i an interstitial. The levels missed their lab check, by about 15% of the gap against 12 that were measured on substrates, and ordered those no better than chance. HSE06's type of doping was right in 24 of 26 cases. No formation energy was checked against a measurement."], "members": [{"member": "Pd_i in MoS₂", "note": "HSE06's gap is 2.22 eV. At the charge +1 the same atoms were 5.3 eV lower as another defect, in r²SCAN+rVV10's rough search, which isn't counted. At the charge 0 the same atoms were 5.5 eV lower as another defect, in HSE06, which isn't counted.", "HSE06": -0.34, "screened hybrid": -0.26, "r²SCAN+rVV10": -0.27, "rev-vdW-DF2": -0.22}, {"member": "Pd_i in WSe₂", "note": "HSE06's gap is 2.08 eV. At the charge +1 the same atoms were 2.2 eV lower as another defect, in r²SCAN+rVV10's rough search, which isn't counted. At the charge 0 the same atoms were 3.7 eV lower as another defect, in HSE06, which isn't counted. This interstitial is highly metastable, and pushes one of the host's atoms off its site at only some charges. Each form is the lowest that stayed inside the sheet, so its levels and its stable and mid-gap charges may join different centres, and depend on which forms count.", "r²SCAN+rVV10": -0.39, "rev-vdW-DF2": -0.57}, {"member": "Pd_i in MoSe₂", "note": "HSE06's gap is 1.98 eV. At the charge 0, r²SCAN+rVV10 has another shape or spin than HSE06, and rev-vdW-DF2 starts from that. At the charge +1 the same atoms were 2.0 eV lower as another defect, in r²SCAN+rVV10's rough search, which isn't counted. At the charge 0 the same atoms were 3.4 eV lower as another defect, in HSE06, which isn't counted.", "HSE06": -0.37, "screened hybrid": -0.29, "r²SCAN+rVV10": -0.31}, {"member": "Pd_i in MoTe₂", "note": "HSE06's gap is 1.57 eV. At the charge 0, r²SCAN+rVV10 has another shape or spin than HSE06, and rev-vdW-DF2 starts from that. At the charge 0 the same atoms were 0.8 eV lower as another defect, in HSE06, which isn't counted.", "HSE06": -0.46, "screened hybrid": -0.38, "rev-vdW-DF2": -0.59}, {"member": "Pd_i in InSe", "note": "HSE06's gap is 2.27 eV.", "HSE06": -0.6, "screened hybrid": -0.6, "r²SCAN+rVV10": -0.71, "rev-vdW-DF2": -0.56}, {"member": "Pd_i in PtSe₂", "note": "HSE06's gap is 1.98 eV. At the charge +1 the same atoms were 1.0 eV lower as another defect, in r²SCAN+rVV10's rough search, which isn't counted. At the charge 0 the same atoms were 1.4 eV lower as another defect, in HSE06, which isn't counted."}, {"member": "Pd_i in SnS₂", "note": "HSE06's gap is 2.52 eV. At the charge +1 the same atoms were 1.3 eV lower as another defect, in HSE06, which isn't counted. At the charge 0 the same atoms were 1.0 eV lower as another defect, in HSE06, which isn't counted. This interstitial is highly metastable, and pushes one of the host's atoms off its site at only some charges. Each form is the lowest that stayed inside the sheet, so its levels and its stable and mid-gap charges may join different centres, and depend on which forms count.", "HSE06": -0.6, "screened hybrid": -0.59, "r²SCAN+rVV10": -0.58, "rev-vdW-DF2": -0.52}]}, {"quantity": "the (0/-1) level, in eV above the middle of each method's own gap", "methods_and_checks": ["Plane-wave DFT, of single defects or pairs in free-standing monolayers, in cells of 72 to 252 sites at Γ, with no spin–orbit coupling. Each charge's lowest shape and spin was searched for, and charged cells are corrected to a lone defect. HSE06, r²SCAN+rVV10 and rev-vdW-DF2 are relaxed on their own lattices. The screened hybrid, whose exact exchange follows the sheet's screening, is a single point on HSE06's structure. X_Y is X on a site of Y, v a vacancy, ad an adatom and i an interstitial. The levels missed their lab check, by about 15% of the gap against 12 that were measured on substrates, and ordered those no better than chance. HSE06's type of doping was right in 24 of 26 cases. No formation energy was checked against a measurement."], "members": [{"member": "Pd_i in MoS₂", "note": "HSE06's gap is 2.22 eV. At the charge 0 the same atoms were 5.5 eV lower as another defect, in HSE06, which isn't counted. At the charge -1 the same atoms were 5.2 eV lower as another defect, in r²SCAN+rVV10's rough search, which isn't counted.", "HSE06": 0.81, "screened hybrid": 0.83, "r²SCAN+rVV10": 0.75}, {"member": "Pd_i in WSe₂", "note": "HSE06's gap is 2.08 eV. At the charge 0 the same atoms were 3.7 eV lower as another defect, in HSE06, which isn't counted. At the charge -1 the same atoms were 2.4 eV lower as another defect, in r²SCAN+rVV10's rough search, which isn't counted. This interstitial is highly metastable, and pushes one of the host's atoms off its site at only some charges. Each form is the lowest that stayed inside the sheet, so its levels and its stable and mid-gap charges may join different centres, and depend on which forms count.", "screened hybrid": 0.59, "rev-vdW-DF2": 0.63}, {"member": "Pd_i in MoSe₂", "note": "HSE06's gap is 1.98 eV. At the charge 0, r²SCAN+rVV10 has another shape or spin than HSE06, and rev-vdW-DF2 starts from that. At the charge 0 the same atoms were 3.4 eV lower as another defect, in HSE06, which isn't counted. At the charge -1 the same atoms were 2.5 eV lower as another defect, in r²SCAN+rVV10's rough search, which isn't counted.", "HSE06": 0.62, "screened hybrid": 0.66, "r²SCAN+rVV10": 0.63, "rev-vdW-DF2": 0.72}, {"member": "Pd_i in MoTe₂", "note": "HSE06's gap is 1.57 eV. At the charge 0, r²SCAN+rVV10 has another shape or spin than HSE06, and rev-vdW-DF2 starts from that. At the charge 0 the same atoms were 0.8 eV lower as another defect, in HSE06, which isn't counted.", "HSE06": 0.32, "screened hybrid": 0.31}, {"member": "Pd_i in InSe", "note": "No such level was found in or near the gap."}, {"member": "Pd_i in PtSe₂", "note": "HSE06's gap is 1.98 eV. At the charge -1, r²SCAN+rVV10 has another shape or spin than HSE06, and rev-vdW-DF2 starts from that. At the charge 0 the same atoms were 1.4 eV lower as another defect, in HSE06, which isn't counted. At the charge -1 the same atoms were 0.4 eV lower as another defect, in HSE06, which isn't counted."}, {"member": "Pd_i in SnS₂", "note": "No such level was found in or near the gap."}]}]}